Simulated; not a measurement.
{"formula": "BaCu3Sb2", "space_group": "C2/m", "property": "orbital make-up of the electronic states", "method": {"name": "r²SCAN, with Löwdin's projections of the states", "program": "our DFT code", "known_error": "In our tests on 61 crystals, our DFT code and VASP agreed within 0.05 eV on a centre and 1 point on a share nine times in ten, but another choice of orbitals often changes a share by 10 to 60% of itself, and typically moves a centre by 0.1 eV, or by 0.3 for an early metal's d and 0.7 for a metal's p."}, "notes": ["Our DFT code projects the states on free atoms' orbitals, made orthogonal by Löwdin's method, and our own script averages over energy, so counts and shares are approximate.", "A shell's centre is the mean energy of the middle 80% of its filled states, over all its element's atoms, and its marks are the means around their 10% and 90% points. Its count includes its share of the bonds, so a formally empty shell has one too.", "Energies are from the Fermi level, and states are counted down to −12 eV, or −17 for Ba 5p, Sb 5s and Sb 5p. A shell may have gaps between its marks, so its centre is a mean and needn't be a level. Weight in a distant band can pull a mark far out, and the centre too.", "Densities of states are of both spins, and are converged to about 5%, except beside narrow peaks and in dips. Those at the Fermi level are averaged over about 0.1 eV, so beside a steep edge they take in its tail.", "The rest of the states lies in shells that aren't named, such as most elements' outer s, or in no orbital, as between the atoms. Most metals' empty p shells aren't projected on, so their neighbours' counts and shares take in part of that weight.", "The empty d shell of Ba is projected on for the shares, and not for the counts.", "The d shell of Ba is wide enough to take in part of the neighbours' states, so its weight at the Fermi level can be too high.", "These states are calculated without spin–orbit coupling, which would split Ba 5p and Sb 5p."], "values": {"filled_shells": {"Ba 5p": {"electrons_per_atom": 6.0, "centre_eV": -13.9, "lower_mark_eV": -14.1, "upper_mark_eV": -13.3}, "Cu 3d": {"electrons_per_atom": 9.8, "centre_eV": -3.05, "lower_mark_eV": -4.2, "upper_mark_eV": -2.0}, "Sb 5s": {"electrons_per_atom": 1.7, "centre_eV": -9.6, "lower_mark_eV": -10.8, "upper_mark_eV": -4.5}, "Sb 5p": {"electrons_per_atom": 4.3, "centre_eV": -2.98, "lower_mark_eV": -5.5, "upper_mark_eV": -0.7}}, "states_at_the_fermi_level_per_eV_per_atom": 0.27, "mean_states_per_eV_per_atom_in_ranges_from_the_fermi_level": {"−1.5 to 0 eV": 0.5, "−0.3 to 0 eV": 0.27, "0 to 0.3 eV": 0.28, "0 to 1.5 eV": 0.23}, "shares_at_the_fermi_level_percent": {"Sb 5p": 54, "Cu 3d": 19, "Ba 5d": 13, "Sb 5s": 3, "the rest": 11}, "states_at_the_fermi_level_per_eV_per_atom_of_its_element": {"Ba 5d": 0.22, "Cu 3d": 0.1, "Sb 5s": 0.024, "Sb 5p": 0.44}}, "structure": {"cell": {"a": 16.476, "b": 4.359, "c": 8.171, "beta": 113.54}, "sites": [["Ba", "4i", 0.1463, 0, 0.0734], ["Cu", "4i", 0.0316, 0, 0.3897], ["Cu", "4i", 0.3049, 0, 0.5337], ["Cu", "4i", 0.4181, 0, 0.3981], ["Sb", "4i", 0.1866, 0, 0.6694], ["Sb", "4i", 0.4768, 0, 0.7808]], "relaxed_in": "r²SCAN", "starting_structure": "a calculated one from the Alexandria database"}, "ground_state": {"method": "r²SCAN", "program": "our DFT code", "energy_above_hull_meV_per_atom": 44, "magnetic_order": "none"}, "notes_on_the_results": {"notes": ["Within 1.5 eV of the Fermi level the density of states, per eV and atom and averaged over about 0.1 eV, is highest (0.73) at −1.40 eV. Within 1.5 eV of the Fermi level it is lowest (0.059) at +0.85 eV."]}, "run_times": {"this_property": ["Our DFT code, r²SCAN single point with density of states, 2 runs (12 atoms, 405 k-points, 2,304-point k-mesh for the density of states): 98 s to 1.9 min each on 16 vCPUs (AMD EPYC).", "Of these, the runs added for the analysis of the shells (methods run: r²SCAN) used 30 vCPU-minutes.", "Of these, the runs added for the analysis of the Fermi level (methods run: r²SCAN) used 26 vCPU-minutes.", "A calculation may also rest on runs that weren't added for it."]}}